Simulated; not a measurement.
{"formula": "TlUWO6", "space_group": "Imma", "property": "orbital make-up of the electronic states", "method": {"name": "r²SCAN+U (U = 1 eV on uranium and 3 eV on W), with Löwdin's projections of the states", "program": "dft", "known_error": "We haven't tested it with a U on an f shell, and without a U another choice of orbitals often changes a share by 10 to 60% of itself, and typically moves a centre by 0.1 eV, or by 0.3 for an early metal's d and 0.7 for a metal's p."}, "notes": ["The DFT code projects the states on free atoms' orbitals, made orthogonal by Löwdin's method, and our own script averages over energy, so counts and shares are approximate.", "A shell's centre is the mean energy of the middle 80% of its filled states, over all its element's atoms, and its marks are the means around their 10% and 90% points. Its count includes its share of the bonds, so a formally empty shell has one too.", "What a shell has below the lowest energy that is counted, as in the 2s bands of N, O and F, is left out, so its count can be short.", "Energies are from the valence-band top, and states are counted down to −12 eV, or −17 for Tl 6s. A shell may have gaps between its marks, so its centre is a mean and needn't be a level. Weight in a distant band can pull a mark far out, and the centre too.", "The U lowers the filled states of the shell that it acts on and raises the empty ones, so these figures depend on its size.", "In reality the 5f states of U are much changed by spin–orbit coupling and by correlation, which are left out, so their figures are only a rough guide.", "The shares of the highest filled and the lowest empty state are means over any states that are degenerate with them. Those within 0.3 eV can differ, since a flatter band nearby can outweigh that state.", "The rest of the states lies in shells that aren't named, such as most elements' outer s, or in no orbital, as between the atoms. Most metals' empty p shells aren't projected on, so their neighbours' counts and shares take in part of that weight.", "The d shell of U is wide enough to take in part of the neighbours' states, so its weight in the filled states can be too high.", "These states are calculated without spin–orbit coupling, which would split Tl 6p and W 5d.", "The remaining notes are on the crystal's structure and ground state.", "The ground state's moments on uranium are the spins alone, without the orbital moments that spin–orbit coupling brings. The real moments on uranium, and their order, may be quite different, or they may vanish.", "In our tests on UO₂, CeO₂ and CeF₃, the gap in r²SCAN+U was about 1 to 3 eV too narrow (against the measured gaps in Chen and Kaltsoyannis, J. Phys. Chem. C 126, 11426, 2022; Lukens et al., Chemical Science, 2023; and Itoh et al., Journal of Luminescence, 2009).", "With spin–orbit coupling a gap in r²SCAN+U is usually too narrow, so it needn't be nearer the real one than the gap without.", "r²SCAN+U can choose the wrong magnetic order, or give one to a crystal that really has none."], "caution": "The crystal's structure or ground state is in some doubt; see the notes after the results.", "values": {"filled_shells": {"Tl 6s": {"electrons_per_atom": 1.9, "centre_eV": -4.23, "lower_mark_eV": -5.6, "upper_mark_eV": -2.3}, "Tl 6p": {"electrons_per_atom": 0.3, "centre_eV": -3.36, "lower_mark_eV": -5.4, "upper_mark_eV": -1.7}, "U 6d": {"electrons_per_atom": 1.6, "centre_eV": -4.06, "lower_mark_eV": -5.9, "upper_mark_eV": -2.2}, "U 5f": {"electrons_per_atom": 2.5, "centre_eV": -1.52, "lower_mark_eV": -3.9, "upper_mark_eV": 0.0}, "W 5d": {"electrons_per_atom": 2.9, "centre_eV": -5.08, "lower_mark_eV": -6.5, "upper_mark_eV": -3.3}, "O 2p": {"electrons_per_atom": 4.7, "centre_eV": -3.1, "lower_mark_eV": -5.6, "upper_mark_eV": -1.4}}, "shares_within_0.3_eV_of_the_valence_band_top_percent": {"U 5f": 99, "O 2p": 1}, "shares_within_0.3_eV_of_the_conduction_band_bottom_percent": {"W 5d": 53, "U 5f": 32, "O 2p": 11, "Tl 6p": 1, "the rest": 2}, "shares_of_the_highest_filled_state_percent": {"U 5f": 98, "O 2p": 1}, "shares_of_the_lowest_empty_state_percent": {"W 5d": 54, "U 5f": 35, "O 2p": 9, "the rest": 2}}, "structure": {"cell": {"a": 7.372, "b": 7.77, "c": 10.918}, "sites": [["Tl", "4e", 0, 0.25, 0.6718], ["U", "4a", 0, 0, 0], ["W", "4c", 0.25, 0.25, 0.25], ["O", "4e", 0, 0.25, 0.2965], ["O", "4e", 0, 0.25, 0.9171], ["O", "16j", 0.2009, 0.0745, 0.1323]], "relaxed_in": "r²SCAN+U (U = 1 eV on uranium and 3 eV on W)", "starting_structure": "a calculated one from the Alexandria database"}, "ground_state": {"method": "r²SCAN+U", "program": "dft", "energy_above_hull_meV_per_atom": 48, "magnetic_order": "antiferromagnetic"}, "notes_on_the_results": {"notes": ["The remaining notes are on the crystal's structure and ground state.", "The electrons with a U may settle in several states, and this is the lowest that a search found in this cell.", "The ground state's band edges weren't searched for again with spin–orbit coupling, so its gap with that may be too wide."]}, "run_times": {"this_property": ["r²SCAN+U single point with density of states (36 atoms, 48 k-points, 280-point k-mesh for the density of states, spin-polarised): 3.9 min on 16 vCPUs (Intel Xeon)."]}}